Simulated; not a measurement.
{"formula": "CaI2", "space_group": "P-3m1", "property": "electric field gradients and quadrupole couplings", "method": {"name": "r²SCAN+rVV10", "program": "dft", "known_error": "In our tests on 74 crystals, 83 quadrupole couplings of various elements lay typically 10% from the measured ones, and within 25% four times in five, though small ones can be far off."}, "notes": ["The gradients are for atoms at rest. Vzz is the tensor's principal value of largest size. A coupling is the size of eQVzz/h, for the isotope's tabulated quadrupole moment Q (Stone, IAEA, INDC(NDS)-0833, 2021).", "Spin–orbit coupling is left out, which can move the gradients at and beside I. In our tests it moved some heavy elements' by next to nothing, and Bi's in Bi₂Se₃ by over half.", "The remaining notes are on the crystal's structure and ground state.", "The gap of a halide in r²SCAN+rVV10 is typically 25 to 35% too narrow, by our tests.", "With spin–orbit coupling a gap in r²SCAN+rVV10 is usually too narrow, so it needn't be nearer the real one than the gap without."], "caution": "The crystal's structure or ground state is in some doubt; see the notes after the results.", "values": {"sites": {"Ca": {"Vzz_1e21_V_per_m2": 0.171, "asymmetry": 0.0, "isotope": "43Ca", "quadrupole_coupling_size_MHz": 0.169, "highest_NQR_line_MHz": 0.036}, "I": {"Vzz_1e21_V_per_m2": -1.86, "asymmetry": 0.0, "Vzz_axis": "along c", "isotope": "127I", "quadrupole_coupling_size_MHz": 31.0, "highest_NQR_line_MHz": 9.31}}}, "structure": {"cell": {"a": 4.468, "c": 6.975}, "sites": [["Ca", "1a", 0, 0, 0], ["I", "2d", "1/3", "2/3", 0.254]], "relaxed_in": "r²SCAN+rVV10", "starting_structure": "a calculated one from the Materials Project"}, "ground_state": {"method": "r²SCAN+rVV10", "program": "dft", "energy_above_hull_meV_per_atom": 0, "magnetic_order": "none"}, "notes_on_the_results": {"notes": ["By Löwdin's projections, I's p orbital along the axis of Vzz holds 1.82 electrons, and the two across it 1.80 each on average. These counts move charge from anions to cations, so they compare only between sites with like neighbours, and to about 0.03 electron. In our tests an imbalance of under 0.2 electron followed the gradient poorly.", "The remaining notes are on the crystal's structure and ground state.", "Learned potentials relaxed some other structures of this formula and put them higher, and DFT didn't calculate them, so one may still be lower."]}, "run_times": {"this_property": ["r²SCAN+rVV10 single point with electric field gradients (3 atoms, 450 k-points): 8 s on 4 vCPUs (AMD EPYC).", "r²SCAN+rVV10 single point (3 atoms, 450 k-points): 8 s on 4 vCPUs (AMD EPYC).", "Together these used 64 vCPU-seconds."]}}